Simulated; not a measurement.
{"formula": "LuRu4B4", "space_group": "I4_1/acd", "property": "plasma frequency and Fermi velocity", "method": {"name": "r²SCAN", "program": "The DFT code and BoltzTraP2 26.3.1", "known_error": "In our tests on 28 metals, its plasma frequencies missed the measured ones by 13% in the median and were mostly too high, most of all in the magnets Fe and FeSn, at 1.7 and 2.6 times the measured."}, "notes": ["BoltzTraP2 interpolated the bands from 330 irreducible k-points. The sums over the Fermi surface are at 300 K, without spin–orbit coupling. The plasma frequency is Drude's, unscreened. All electrons are taken to have one mean free path λ, which isn't calculated. Correlations that make electrons heavier are left out."], "caution": "The crystal's structure or ground state is in some doubt; see the notes after the results.", "structure": {"origin_choice": 2, "cell": {"a": 7.409, "c": 14.945}, "sites": [["Lu", "8b", 0, 0.25, 0.125], ["Ru", "32g", 0.115, 0.1, 0.4367], ["B", "32g", 0.1393, 0.0822, 0.2938]], "relaxed_in": "r²SCAN", "starting_structure": "a measured one from the Crystallography Open Database"}, "values": {"plasma_frequency_eV": 2.09, "rms_fermi_velocity_1e5_m_per_s": 1.54, "resistivity_times_mean_free_path_1e-16_ohm_m2": 18.5, "lowest_plasma_frequency_eV": 1.8, "highest_plasma_frequency_eV": 2.22, "resistivity_times_mean_free_path_along_best_axis_1e-16_ohm_m2": 16.6, "resistivity_times_mean_free_path_along_worst_axis_1e-16_ohm_m2": 23.9}, "ground_state": {"method": "r²SCAN", "program": "dft", "energy_above_hull_meV_per_atom": 0, "magnetic_order": "none"}, "notes_on_the_results": {"notes": ["The plasma frequency is 2.22 eV in the ab plane and 1.80 along c, with a root mean square of 2.09. On their own k-mesh, these sums have 0.81 states per eV and atom at the Fermi level.", "The resistivity times λ is 16.6 × 10⁻¹⁶ Ω m² in the ab plane and 23.9 along c, with a harmonic mean of 18.5.", "The remaining notes are on the crystal's structure and ground state.", "Learned potentials relaxed some other structures of this formula and put them higher, and DFT didn't calculate them, so one may still be lower."]}, "run_times": {"this_property": ["r²SCAN single point with band energies, 7 runs (36 atoms, 147 k-points): from 15 s (bands at 27 k-points) to 86 s (bands at 320 k-points) on 16 vCPUs (AMD EPYC), summing to 6.7 min.", "BoltzTraP2, band interpolation and Boltzmann transport, 4 runs (36 atoms, 13 bands): from 3 s (27 irreducible k-points) to 5 s (330 irreducible k-points) on 4 vCPUs (AMD EPYC), summing to 15 s.", "Together these used 1.8 vCPU-hours."]}}